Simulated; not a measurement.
{"fragment": "AlI3", "formula": "AlI3", "covered_by": "PF3*, 3 in the cell, or 2.9 a nm²", "face": "IrAl(110)", "about": "Part of a network of reactions for the thermal atomic layer deposition of IrAl on itself. The slab was cut from the crystal at rev-vdW-DF2's lattice (a = 3.006 Å), and is 6.5 Å thick, with its lowest 50% of atoms held and Al and Ir outermost. In rev-vdW-DF2 it had the lowest surface energy, by only 1 to 3%, of 8 endings of 5 low-index faces that aren't polar, each in its smallest cell, at chemical potentials midway between those of the film's equilibria with its two neighbouring solids. In rev-vdW-DF2's tests of this slab with Cl, CO and an adatom, a finer k-mesh than the energies' moved an energy of adsorption by up to 0.04 eV (2.2%), a wider cell (where the site was the same) by 0.02 eV (1.0%), and more held layers by 0.08 eV (4.1%), where the percentages are of those energies' mean size.", "method": "Plane-wave PAW DFT in our DFT code. rev-vdW-DF2 made the structures and vibrations, from starts that learned potentials proposed, and r²SCAN+rVV10, optB88-vdW and RPBE are single points on those structures. optB88-vdW is close kin to rev-vdW-DF2, so their agreement shows little. RPBE has no dispersion, so it binds large fragments too weakly, to the slab and to each other. A star marks what is adsorbed. Energies are electronic, with no zero-point energy unless they say so. PET-MAD ran with D3 dispersion. The slab is Al32Ir32, with its lowest 32 atoms held, in a cell of 1.02 nm² by 25 Å, with a dipole correction. Its k-mesh is 2×2 shifted for structures and 3×3 for energies, which are extrapolated from a Gaussian smearing of 0.2 eV. Each energy had a search for lower electronic states. rev-vdW-DF2's also tested for a magnet, and the other methods have spin only where it found one. In a bond or a structure the slab's atoms are marked (s) and the layer's (l), and z is from the slab's highest atom under the layer alone. Atoms count as bonded within 1.22 times the sum of their covalent radii plus 0.1 Å, and hollows of different stacking aren't told apart. Wavenumbers are with the slab held still, so by the reduced mass the stretch of a bond to one of its atoms is too low, by up to about half where that atom is much the lighter. The layer is held still too, so the stretch of a heavy atom's bond to one of its light atoms can be several times too low. The layer's copies are spectators, and whatever the equation names is added to them. Every structure has that same count, which stay whole on the slab but are arranged anew, and its energy is taken against the layer alone, as its own search arranged it, which needn't be the lowest way. What is added can squeeze the spectators into the rest of a small cell, which can cost more than on a wide face at this coverage. Only a metal atom that is added, bare or in a complex, may bond to spectators, and not if one of its ligands is their like. Any other bond to one counts as another species, and so as another step. Whether such a layer would form, or last at a process's temperature, isn't tested here.", "the_layer_alone_in_rev-vdW-DF2": {"copies_by_their_bonds": {"P to 1 Ir": 3}}, "known_errors": ["Against 9 binding energies of H, O and small molecules on Ru, Rh and Ir, derived from measurements, the mean absolute error was 0.33 eV (29% of the mean size) in rev-vdW-DF2, 0.49 (43%) in r²SCAN+rVV10, 0.33 (29%) in optB88-vdW and 0.29 (25%) in RPBE. In rev-vdW-DF2, all of them were too strong. RPBE's error is mostly that of NH₃ and two alkanes, which it binds too weakly or not at all. In rev-vdW-DF2, 7 differences between them of over 0.2 eV (0.61 on average) were 25% off, and 100% had the right sign. So rev-vdW-DF2 missed our pass mark (0.2 eV and 25%, with differences under 50% off and 85% right in sign). Trends between faces are barely tested. No measured case had a halogen, a precursor or a large ligand, or was on Mo or a compound.", "In all 26 whole reactions that were checked against tabulated enthalpies (of metal halides, carbonyls and RuO₄), all four methods put the way from the gaseous precursor to the film too far uphill, by a mean 1.6 to 1.9 eV a molecule (47% to 57% of the mean size). Their spread doesn't show this error, and how it's shared among the steps is unknown.", "That check is of clean faces. Among spectators only two values were checked, water's binding among O on Ru and CO's barrier to burning among O on Rh (with 0.44 of a layer, against the measured 0.5), and the mean absolute error was 0.18 eV (20% of the mean size) in rev-vdW-DF2, 0.33 (37%) in r²SCAN+rVV10, 0.18 (21%) in optB88-vdW and 0.27 (30%) in RPBE. These are too few for a pass.", "A lower arrangement may exist. A fragment that is no step's reactant has seldom had such a start.", "Of 161 random states and tops on covered faces, a search twice as long from another seed found one lower by over 0.1 eV for 29 (18%), by 1.12 eV at most, and only a higher one for 25. It found one for 1 of the 2 that had none.", "In 14 random cases with no spin in the narrower cells, VASP's r²SCAN+rVV10 gave the saddles' heights over their two ends within 0.008 eV of this program's on average (1.0% of their mean size), and 0.04 eV at worst."], "search": "The learned potential PET-MAD relaxed 56 starts, and then 32 changes to the lowest. The starts brought the free molecule down onto the layer or into a hole in it, or took its poses from the clean face, so a lower form may lie behind a barrier. Some were set aside, as it broke up (4 starts); a spectator rose out of contact with the slab (3 starts); a spectator broke up (1 start). Another learned potential relaxed the lowest again. DFT relaxed 4 of the proposed structures.", "reaction": "AlI3(g) → AlI3*", "its_energy_eV": {"covered": {"rev-vdW-DF2": -2.73, "r²SCAN+rVV10": -3.2, "optB88-vdW": -2.71, "RPBE": -0.74, "range": "2.46 eV, 105% of their mean size (0.49 eV without RPBE)", "signs": "agree"}, "clean": {"rev-vdW-DF2": -3.26, "r²SCAN+rVV10": -3.6, "optB88-vdW": -3.19, "RPBE": -1.97}}, "rise_from_the_clean_face_eV": {"rev-vdW-DF2": 0.53, "r²SCAN+rVV10": 0.4, "optB88-vdW": 0.48, "RPBE": 1.23, "range": "0.83 eV, 126% of their mean size (0.13 eV without RPBE)", "signs": "agree"}, "entrance": "PET-MAD pressed the molecule through the layer onto the slab and lifted it off in several ways, and DFT relaxed only the highest point of the lowest one or two, with the height of its centre held and springs that keep its bonds from stretching far, which can raise it. A point whose layer then moved by over 0.8 Å is passed over, so the easiest way in may be lower. It lay 4.4 Å from the slab, and at -0.31 eV against the free molecule in rev-vdW-DF2. So no clear barrier over the gas was seen, but the potential may hide one further in.", "in_rev-vdW-DF2": {"bonded": "Al to 1 Ir; I to 1 Ir; I to 2 Al and 1 Ir", "bonded_on_the_clean_face": "Al to 1 Al and 1 Ir; I to 1 Ir; I to 1 Al and 1 Ir", "bonds_to_the_slab_Å": {"Al1–Ir(s)": [2.4], "I2–Ir(s)": [2.79], "I4–Ir(s)": [2.83], "I4–Al(s)": [3.18, 3.2]}, "own_bonds_Å": {"Al1–I2": 2.7, "Al1–I3": 2.51, "Al1–I4": 2.84}, "bader_charge_e": 0.48, "bader_charges_e": {"Al1": 1.93, "I2": -0.39, "I3": -0.66, "I4": -0.4}, "work_function_eV": {"the_layer_alone": 5.23, "with_it": 5.22}, "wavenumbers_cm-1": "36 39 53 70 80 84 99 104 110 188 236 415", "to_the_nearest_spectators_Å": ["I4–P(l) 3.58", "I4–P(l) 3.60", "I2–P(l) 3.75"], "structure_Å": "Al1 0.00 0.00 2.17; I2 1.91 1.84 2.64; I3 -0.18 -1.25 4.34; I4 -2.27 1.67 2.49; Ir(s) 0.29 -0.22 -0.20; Ir(s) 2.04 2.25 -0.12; Al(s) -2.29 -0.23 -0.09; Al(s) -0.55 2.25 -0.12; Ir(s) -3.17 2.27 -0.13; P(l) -1.40 5.12 2.14; P(l) -5.14 -0.49 2.15; P(l) 3.96 4.94 2.17"}, "doubts": ["Some of these results are doubtful; see the notes after them."], "notes_on_the_results": {"doubts": ["In rev-vdW-DF2 2 of 4 starts of AlI3* didn't stay as they were. The lowest of those became AlI2* + I*, 0.05 eV above the given state, which may be short-lived.", "On PET-MAD 61 of 112 starts of AlI3* on the clean face broke up, so it may split as it lands. Its state is only the lowest that stayed whole."]}, "run_times": ["a search for a fragment's layers with the learned potential PET-MAD (96 atoms): 1,671 s on 16 vCPUs (AMD EPYC).", "anneals by molecular dynamics, and relaxations with a learned potential, and not DFT (76 atoms): 103 s on one shared H100.", "relaxations with a learned potential, and not DFT, 2 runs (76 to 80 atoms): 1 s each on one shared H100.", "rev-vdW-DF2 relaxation of a slab in our DFT code, 9 runs (76 to 80 atoms): 43 to 119 s each on 16 vCPUs (AMD EPYC, Intel Xeon).", "rev-vdW-DF2 single point on a slab in our DFT code, with a search for lower electronic states, 7 runs (76 to 80 atoms): 18 to 708 s each on 16 vCPUs (AMD EPYC, Intel Xeon).", "a search for a fragment's poses with the learned potential PET-MAD (68 atoms): 512 s on 16 vCPUs (AMD EPYC).", "a search for a fragment's poses among spectators with the learned potential PET-MAD (80 atoms): 560 s on 16 vCPUs (Intel Xeon).", "r²SCAN+rVV10 single point on a slab in our DFT code, with a search for lower electronic states, 4 runs (76 to 80 atoms): 124 to 336 s each on 16 vCPUs (AMD EPYC, Intel Xeon).", "optB88-vdW single point on a slab in our DFT code, with a search for lower electronic states, 4 runs (76 to 80 atoms): 42 to 118 s each on 16 vCPUs (AMD EPYC, Intel Xeon).", "RPBE single point on a slab in our DFT code, with a search for lower electronic states, 4 runs (76 to 80 atoms): 30 to 50 s each on 16 vCPUs (AMD EPYC, Intel Xeon).", "rev-vdW-DF2 force constants of an adsorbate by finite differences in our DFT code (80 atoms): 331 s on 16 vCPUs (Intel Xeon).", "rev-vdW-DF2 relaxation with a molecule's height held in our DFT code, with the learned potential PET-MAD choosing the steps, 2 runs (80 atoms): 93 to 190 s each on 16 vCPUs (Intel Xeon)."]}